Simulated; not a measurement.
{"formula": "Zn2Ti2SnO7", "space_group": "Cmcm", "property": "orbital make-up of the electronic states", "method": {"name": "r²SCAN, with Löwdin's projections of the states", "program": "our DFT code", "known_error": "In our tests on 61 crystals, our DFT code and VASP agreed within 0.05 eV on a centre and 1 point on a share nine times in ten, but another choice of orbitals often changes a share by 10 to 60% of itself, and typically moves a centre by 0.1 eV, or by 0.3 for an early metal's d and 0.7 for a metal's p."}, "notes": ["Our DFT code projects the states on free atoms' orbitals, made orthogonal by Löwdin's method, and our own script averages over energy, so counts and shares are approximate.", "A shell's centre is the mean energy of the middle 80% of its filled states, over all its element's atoms, and its marks are the means around their 10% and 90% points. Its count includes its share of the bonds, so a formally empty shell has one too.", "What a shell has below the lowest energy that is counted, as in the 2s bands of N, O and F, is left out, so its count can be short.", "In our tests against measurement (in arXiv:1505.05245 and arXiv:2007.11150), r²SCAN put the d states of Zn and Cd 1.6 to 3.2 eV too high.", "Energies are from the valence-band top, and states are counted down to −12 eV, or −17 for Zn 3d and Sn 5s. A shell may have gaps between its marks, so its centre is a mean and needn't be a level. Weight in a distant band can pull a mark far out, and the centre too.", "The shares of the highest filled and the lowest empty state are means over any states that are degenerate with them. Those within 0.3 eV can differ, since a flatter band nearby can outweigh that state.", "The rest of the states lies in shells that aren't named, such as most elements' outer s, or in no orbital, as between the atoms. Most metals' empty p shells aren't projected on, so their neighbours' counts and shares take in part of that weight.", "These states are calculated without spin–orbit coupling, which would split Sn 5p.", "The remaining notes are on the crystal's structure and ground state.", "The gap in r²SCAN is typically 20 to 30% too narrow, by our tests."], "structure": {"cell": {"a": 14.017, "b": 7.145, "c": 6.522}, "sites": [["Zn", "8e", 0.1945, 0, 0], ["Ti", "8g", 0.1162, 0.3653, 0.25], ["Sn", "4c", 0, 0.8146, 0.25], ["O", "4c", 0, 0.5113, 0.25], ["O", "8g", 0.2301, 0.4868, 0.25], ["O", "16h", 0.1136, 0.2233, 0.0238]], "relaxed_in": "r²SCAN", "starting_structure": "a calculated one from the Alexandria database"}, "values": {"filled_shells": {"Zn 3d": {"electrons_per_atom": 9.9, "centre_eV": -5.27, "lower_mark_eV": -6.2, "upper_mark_eV": -2.7}, "Ti 3d": {"electrons_per_atom": 2.1, "centre_eV": -3.82, "lower_mark_eV": -5.8, "upper_mark_eV": -1.9}, "Sn 5s": {"electrons_per_atom": 1.7, "centre_eV": -3.76, "lower_mark_eV": -7.0, "upper_mark_eV": -0.2}, "Sn 5p": {"electrons_per_atom": 1.0, "centre_eV": -3.73, "lower_mark_eV": -5.5, "upper_mark_eV": -0.3}, "O 2p": {"electrons_per_atom": 5.0, "centre_eV": -3.46, "lower_mark_eV": -5.9, "upper_mark_eV": -1.7}}, "shares_within_0.3_eV_of_the_valence_band_top_percent": {"Sn 5s": 38, "O 2p": 38, "Sn 5p": 10, "Ti 3d": 8, "the rest": 5}, "shares_within_0.3_eV_of_the_conduction_band_bottom_percent": {"Ti 3d": 70, "Sn 5p": 10, "O 2p": 8, "the rest": 12}, "shares_of_the_highest_filled_state_percent": {"Sn 5s": 41, "O 2p": 38, "Sn 5p": 12, "Ti 3d": 4, "the rest": 5}, "shares_of_the_lowest_empty_state_percent": {"Ti 3d": 40, "Sn 5p": 20, "O 2p": 8, "the rest": 31}}, "ground_state": {"method": "r²SCAN", "program": "our DFT code", "energy_above_hull_meV_per_atom": 112, "magnetic_order": "none"}, "run_times": {"this_property": ["Our DFT code, r²SCAN single point with density of states (24 atoms, 4×4×4 k-mesh, 9×9×9 k-mesh for the density of states): 39 s on 16 vCPUs (AMD EPYC)."]}}